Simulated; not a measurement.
{"formula": "YAuSnTe3", "space_group": "P2_1/m", "property": "orbital make-up of the electronic states", "method": {"name": "r²SCAN+rVV10, with Löwdin's projections of the states", "program": "our DFT code", "known_error": "In our tests on 61 crystals, our DFT code and VASP agreed within 0.05 eV on a centre and 1 point on a share nine times in ten, but another choice of orbitals often changes a share by 10 to 60% of itself, and typically moves a centre by 0.1 eV, or by 0.3 for an early metal's d and 0.7 for a metal's p."}, "notes": ["Our DFT code projects the states on free atoms' orbitals, made orthogonal by Löwdin's method, and our own script averages over energy, so counts and shares are approximate.", "A shell's centre is the mean energy of the middle 80% of its filled states, over all its element's atoms, and its marks are the means around their 10% and 90% points. Its count includes its share of the bonds, so a formally empty shell has one too.", "Energies are from the valence-band top, and states are counted down to −12 eV, or −17 for Y 4d, Sn 5s, Sn 5p, Te 5s and Te 5p. A shell may have gaps between its marks, so its centre is a mean and needn't be a level. Weight in a distant band can pull a mark far out, and the centre too.", "The shares of the highest filled and the lowest empty state are means over any states that are degenerate with them. Those within 0.3 eV can differ, since a flatter band nearby can outweigh that state.", "The rest of the states lies in shells that aren't named, such as most elements' outer s, or in no orbital, as between the atoms. Most metals' empty p shells aren't projected on, so their neighbours' counts and shares take in part of that weight.", "The d shell of Y is wide enough to take in part of the neighbours' states, so its weight in the filled states can be too high.", "These states are calculated without spin–orbit coupling, which would split Au 5d, Sn 5p and Te 5p.", "The remaining notes are on the crystal's structure and ground state.", "Without spin–orbit coupling, a narrow gap in r²SCAN+rVV10 of a compound of Sb, Te, Hg or Tl can be too wide as well as too narrow."], "structure": {"cell": {"a": 8.515, "b": 4.255, "c": 10.129, "beta": 104.88}, "sites": [["Y", "2e", 0.1879, 0.25, 0.1777], ["Au", "2e", 0.5863, 0.25, 0.592], ["Sn", "2e", 0.7187, 0.25, 0.2726], ["Te", "2e", 0.0806, 0.25, 0.8577], ["Te", "2e", 0.2238, 0.25, 0.4838], ["Te", "2e", 0.567, 0.25, 0.8578]], "relaxed_in": "r²SCAN+rVV10", "starting_structure": "a calculated one from the Alexandria database"}, "values": {"filled_shells": {"Y 4d": {"electrons_per_atom": 2.0, "centre_eV": null, "lower_mark_eV": null, "upper_mark_eV": -0.9}, "Au 5d": {"electrons_per_atom": 9.7, "centre_eV": -4.25, "lower_mark_eV": -5.3, "upper_mark_eV": -2.3}, "Sn 5s": {"electrons_per_atom": 1.9, "centre_eV": -6.2, "lower_mark_eV": -8.8, "upper_mark_eV": -1.2}, "Sn 5p": {"electrons_per_atom": 1.8, "centre_eV": null, "lower_mark_eV": null, "upper_mark_eV": -1.6}, "Te 5s": {"electrons_per_atom": 1.8, "centre_eV": -11.25, "lower_mark_eV": -11.9, "upper_mark_eV": -7.9}, "Te 5p": {"electrons_per_atom": 4.5, "centre_eV": -2.61, "lower_mark_eV": -5.3, "upper_mark_eV": -0.8}}, "shares_within_0.3_eV_of_the_valence_band_top_percent": {"Te 5p": 67, "Au 5d": 11, "Sn 5s": 8, "Y 4d": 8, "Sn 5p": 3, "Te 5s": 1, "the rest": 3}, "shares_within_0.3_eV_of_the_conduction_band_bottom_percent": {"Sn 5p": 38, "Y 4d": 22, "Te 5p": 18, "Au 5d": 2, "Te 5s": 2, "the rest": 18}, "shares_of_the_highest_filled_state_percent": {"Te 5p": 70, "Au 5d": 9, "Sn 5s": 9, "Y 4d": 7, "Sn 5p": 2, "Te 5s": 1, "the rest": 2}, "shares_of_the_lowest_empty_state_percent": {"Sn 5p": 42, "Y 4d": 23, "Te 5p": 15, "Te 5s": 2, "Au 5d": 1, "Sn 5s": 1, "the rest": 16}}, "ground_state": {"method": "r²SCAN+rVV10", "program": "our DFT code", "energy_above_hull_meV_per_atom": 74, "magnetic_order": "none"}, "notes_on_the_results": {"notes": ["Part of Y 4d lies far down, among the s bands, which pull its lower mark down to −9.4 eV, and can pull its centre too, which comes out at −2.97 eV, so neither is given as a value.", "Part of Sn 5p lies far down, among the s bands, which pull its lower mark down to −10.6 eV, and can pull its centre too, which comes out at −4.04 eV, so neither is given as a value."]}, "run_times": {"this_property": ["Our DFT code, r²SCAN+rVV10 single point with density of states (12 atoms, 84 k-points, 546-point k-mesh for the density of states): 43 s on 16 vCPUs (Intel Xeon)."]}}